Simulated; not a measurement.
{"formula": "Ga3Al2P3S3", "space_group": "Pmm2", "property": "second-order optical susceptibility", "method": {"name": "r²SCAN perturbation theory to third order, for the electrons at low frequency with the ions held", "program": "The DFT code, with our own scripts for the figures over directions", "known_error": "In our tests on 17 crystals with gaps over 1.5 eV in r²SCAN, a main entry was typically 15% from the one measured with infrared light and at worst 3 times it, in NaNO₂, and small entries were far rougher."}, "notes": ["The response has local fields but no excitons, and keeps r²SCAN's own gap, which is about 2.2 eV on its k-mesh, though a mesh can miss the band edges.", "d is half of χ⁽²⁾, in Voigt's notation with x, y and z along a, b and c. Symmetry, and Kleinman's at low frequency, gives the entries that aren't listed, and all change sign in the inverted crystal.", "A powder's d is Kurtz and Perry's root mean square over orientations, which ignores phase matching. The largest d is a size, without its sign.", "A direction in square brackets is a lattice vector's.", "The remaining notes are on the crystal's structure and ground state.", "The gap in r²SCAN is typically 20 to 30% too narrow, by our tests."], "structure": {"cell": {"a": 3.784, "b": 11.364, "c": 5.423}, "sites": [["Ga", "1a", 0, 0, 0], ["Ga", "2h", 0.5, 0.1678, 0.492], ["Al", "2g", 0, 0.344, 0.9824], ["P", "1c", 0.5, 0, 0.7445], ["P", "2g", 0, 0.1737, 0.2393], ["S", "1b", 0, 0.5, 0.2175], ["S", "2h", 0.5, 0.3362, 0.7348]], "relaxed_in": "r²SCAN", "starting_structure": "a calculated one, made by putting other elements into a structure from the Materials Project or the Crystallography Open Database and relaxing it with the learned potential PET-OMat"}, "values": {"powder_d_pm_per_V": 16.4, "largest_d_with_pump_and_harmonic_polarised_alike_pm_per_V": 24.4, "light_polarised_for_that_d": "along [201]", "d_pm_per_V": {"d31": -20.2, "d32": 18.0, "d33": -5.34}, "refractive_indices_for_light_polarised": {"along a": 2.61, "along b": 2.493, "along c": 2.574}, "miller_ratio_pm_per_V": 0.096}, "ground_state": {"method": "r²SCAN", "program": "dft", "energy_above_hull_meV_per_atom": 37, "magnetic_order": "none"}, "notes_on_the_results": {"notes": ["Miller's ratio is the powder's d over the cube of the mean linear susceptibility. The run bounds its own numerical error at 0.01 pm/V in an entry of d."]}, "run_times": {"this_property": ["r²SCAN DFPT Raman tensors and χ⁽²⁾ with their ground state (11 atoms, 60 k-points, 280-point k-mesh for the density and further k-points of its own for the field's response): 3.4 min on 16 vCPUs (AMD EPYC)."]}}